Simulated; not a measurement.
{"material": "amorphous SiO₂/largely crystalline HfO₂ with an oxide layer of 75% Y and 25% B", "family": "dipole layers between amorphous silica and largely crystalline hafnia", "design": {"dopant": "Y", "codopant": "B", "share": 25}, "added_cations_1e14_per_cm2": {"B": 1.81, "Y": 5.44}, "method": "Learned potentials made this structure. NEP89 quenched the two films, and PET-MAD relaxed them, and then, with every mass set to 25 u, melted the middle of the stack at 5000 K, held it at 3200 K for 4.5 ps, cooled it to 1400 K in 9 ps and then to 100 K, and relaxed it. r²SCAN at 500 eV (PAW, Γ point, dipole correction) then relaxed it for up to 12 steps, towards 0.12 eV/Å. Atoms tagged 0 stayed where the potentials put them, and those tagged 2 moved as one body. The undoped stacks' and crystalline oxides' values were calculated beforehand in the DFT code, with the same PAW files. A threshold shift is the vacuum step of a blank, which is the same stack with a layer of HfO₂, less this stack's.", "check_against_measurements": "This method missed its check: for six elements, differences between mean shifts were 0.32 V off, where 0.25 was allowed and predicting no change gives 0.44. That supports a large change's direction, and not its size. The other quantities are unchecked. No measured shift was compared for B. Measured with Y alone, in other stacks: −0.14 V for 0.1 nm of its oxide, and −0.22 V for 0.7 nm (Zheng et al., IEEE Transactions on Electron Devices, 2022).", "limits": "There is no silicon channel, gate metal or fixed charge, and the layer was put at the interface by hand. The potentials have no explicit long-range electrostatics. PET-MAD's energies favour large dipoles more than r²SCAN's do, so it probably exaggerates differences between layers. The slab's free faces can set its gap. The melt's height is fixed by an assumed volume for each oxide, which the added thickness mostly repeats.", "note": "This is one small glass. Its step scatters from glass to glass by 0.6 to 1.2 V, depending on the layer, so only the mean of many is a prediction. A state's shares are as the DFT code divides it among the atoms, and another division would give other shares.", "zero_of_the_shifts": "The blank only adds HfO₂ to HfO₂, which should shift nothing, yet its vacuum step lies 0.26 ± 0.05 V from that of the stack with no layer, for an unknown cause. So the zero of these shifts is unsure by about that much, and those from the blank were mostly more negative than the measured ones.", "threshold_shift_of_all_cells_V": {"mean": -0.289, "standard_error": 0.069, "cells": 127, "mean_from_the_stack_with_no_layer": -0.021}, "r2SCAN": {"vacuum_step_hafnia_less_silica_eV": -1.496, "slab_gap_eV": 3.85, "highest_filled_state_shares": {"O": 0.95, "Si": 0.01, "Hf": 0.02, "B": 0.01, "Y": 0.02}, "lowest_empty_state_shares": {"O": 0.38, "Si": 0.0, "Hf": 0.62, "B": 0.0, "Y": 0.0}, "threshold_shift_V": 0.229, "largest_force_left_eV_per_angstrom": 0.094, "dopants": {"B": {"effective_coordination_number": 3.44, "oxygen_bond_angstrom": 1.437, "share_of_its_oxygens_on_Si": 0.29, "share_of_its_oxygens_on_Hf": 0.57}, "Y": {"effective_coordination_number": 5.21, "oxygen_bond_angstrom": 2.265, "share_of_its_oxygens_on_Si": 0.54, "share_of_its_oxygens_on_Hf": 0.54}}, "Si_O_Si_bridges": 40, "oxygens_on_one_Si": 16, "O_O_bonds": 0}, "structure_from_the_learned_potentials": {"cell_angstrom": [10.5, 10.5, 29.0], "elements": "O O Si O O O O O O Si Si O Si Si Si O O O Si O O O Si O O O Si Si O O Si O O O Si O Si O O Si O O O O O Si O Si O Si Si O O Si Si Si O O O O O Si O O O O Si Si O O O O Hf O O Hf Hf O O Hf O O O Hf O O O O O O O O O Hf O O O Hf Hf O O Hf O Hf O O Hf O Hf O Hf O O O Hf O Hf Hf O O O O O Hf Hf O Hf Hf Hf Hf O O O O O O Hf O O O O Hf O O O B O Y O Y O O B Y Y O O Y O O Y O O O", "tags": "01111011100000101111101111100001011011100010001001100011011011101101010121122121111122211211222211222111122221212111122222112112111111221122222211111111111111111111", "positions_angstrom": [[4.499, 5.243, 8.016], [2.6, 3.063, 9.031], [3.883, 1.568, 12.542], [7.937, 6.858, 13.288], [1.682, 6.237, 16.661], [5.368, 9.921, 7.846], [8.892, 5.943, 10.994], [9.277, 0.305, 10.305], [9.656, 4.877, 13.161], [0.792, 3.009, 8.667], [7.914, 2.068, 6.392], [8.447, 5.785, 8.525], [2.76, 0.124, 5.652], [0.438, 2.083, 5.882], [8.502, 6.915, 9.739], [2.792, 8.955, 5.238], [9.225, 10.108, 16.095], [9.674, 8.115, 9.545], [0.726, 4.815, 13.404], [7.178, 7.716, 10.167], [1.104, 9.726, 10.692], [0.823, 3.657, 5.497], [2.692, 9.48, 11.032], [5.986, 0.907, 9.865], [9.411, 8.869, 12.015], [7.774, 2.517, 10.638], [10.355, 2.12, 13.864], [3.788, 9.513, 8.039], [1.086, 4.467, 7.948], [6.609, 2.054, 5.387], [2.963, 7.455, 6.069], [2.855, 8.171, 11.906], [4.731, 3.863, 5.762], [5.47, 2.056, 12.117], [3.912, 4.11, 9.154], [4.02, 1.155, 5.233], [3.082, 4.309, 11.826], [1.967, 10.162, 16.334], [3.401, 0.176, 11.934], [8.201, 5.135, 7.068], [9.337, 1.757, 5.639], [6.716, 5.608, 6.5], [9.626, 1.999, 12.396], [8.079, 3.522, 7.096], [2.84, 0.066, 7.271], [6.01, 0.874, 8.262], [5.299, 3.393, 9.772], [5.057, 2.26, 5.92], [9.622, 5.495, 6.298], [9.251, 1.855, 10.824], [6.16, 2.343, 10.634], [3.342, 8.028, 7.546], [1.396, 0.926, 5.192], [5.08, 5.308, 6.487], [3.249, 6.671, 16.795], [8.35, 5.47, 12.435], [7.493, 1.018, 7.583], [1.669, 5.067, 12.096], [2.957, 2.698, 11.837], [1.676, 6.366, 6.086], [3.525, 5.023, 10.445], [6.695, 6.939, 14.493], [10.315, 2.738, 9.897], [4.261, 6.503, 5.689], [3.496, 9.541, 9.629], [1.288, 6.026, 14.333], [0.707, 5.04, 6.435], [10.03, 9.34, 10.596], [0.707, 1.94, 7.464], [4.109, 4.711, 13.028], [5.08, 1.998, 7.532], [7.687, 9.974, 13.794], [8.979, 4.727, 22.27], [5.24, 10.096, 20.083], [9.597, 2.403, 15.286], [3.727, 2.14, 23.375], [7.227, 2.141, 23.377], [2.22, 2.456, 19.5], [5.476, 6.089, 23.75], [7.156, 10.273, 15.688], [0.371, 8.054, 18.233], [3.543, 8.03, 17.706], [8.395, 4.379, 20.006], [0.452, 6.673, 19.711], [0.223, 8.863, 21.994], [8.98, 3.285, 23.799], [3.727, 8.863, 21.99], [10.201, 5.14, 15.933], [6.793, 1.886, 15.659], [3.731, 6.141, 21.791], [5.484, 5.104, 20.202], [5.666, 7.445, 19.179], [7.221, 8.862, 21.992], [8.972, 9.975, 22.277], [7.225, 6.143, 21.791], [8.973, 0.841, 23.749], [2.104, 5.158, 20.087], [9.155, 4.273, 17.311], [5.475, 9.979, 22.28], [7.232, 3.612, 21.983], [1.976, 3.282, 23.793], [1.927, 9.29, 18.39], [5.488, 2.35, 19.979], [3.602, 0.941, 16.12], [7.276, 2.879, 17.802], [0.228, 6.143, 21.79], [5.48, 4.729, 22.268], [5.476, 0.844, 23.756], [0.224, 7.386, 23.38], [7.906, 5.842, 17.696], [3.726, 7.387, 23.38], [10.38, 2.641, 17.931], [8.971, 8.531, 23.804], [0.007, 5.154, 18.524], [0.419, 1.441, 19.692], [3.709, 5.475, 17.85], [7.26, 6.142, 19.595], [0.226, 2.14, 23.373], [1.975, 6.087, 23.746], [3.73, 3.611, 21.981], [1.975, 0.84, 23.746], [0.223, 0.892, 21.79], [2.261, 7.721, 19.868], [7.423, 2.59, 19.906], [7.222, 7.387, 23.381], [0.342, 0.142, 18.246], [0.344, 1.082, 16.42], [1.975, 9.974, 22.274], [5.346, 9.248, 18.25], [3.853, 6.363, 19.7], [1.95, 10.404, 20.169], [8.938, 1.367, 19.978], [3.687, 0.155, 18.15], [10.335, 7.528, 15.552], [3.733, 0.892, 21.792], [1.975, 8.53, 23.802], [3.893, 1.292, 19.804], [5.614, 7.647, 13.446], [7.223, 0.893, 21.793], [0.228, 3.612, 21.979], [5.472, 8.534, 23.808], [1.979, 4.726, 22.268], [8.976, 6.089, 23.748], [5.478, 3.287, 23.794], [7.226, 9.547, 17.738], [0.565, 6.295, 15.644], [6.4, 5.446, 14.983], [5.895, 3.637, 14.014], [4.01, 1.623, 14.154], [8.879, 7.998, 17.31], [7.278, 7.992, 15.582], [7.161, 4.409, 12.504], [6.311, 2.378, 16.884], [7.086, 8.684, 12.083], [9.853, 9.184, 14.172], [0.492, 0.65, 14.214], [2.095, 2.275, 16.492], [1.87, 4.028, 17.954], [1.013, 3.271, 13.794], [3.985, 6.85, 15.434], [3.493, 6.83, 13.405], [5.183, 10.051, 16.173], [4.962, 2.33, 17.069], [8.925, 7.262, 19.767]]}, "structure_after_r2SCAN": {"cell_angstrom": [10.5, 10.5, 29.0], "elements": "O O Si O O O O O O Si Si O Si Si Si O O O Si O O O Si O O O Si Si O O Si O O O Si O Si O O Si O O O O O Si O Si O Si Si O O Si Si Si O O O O O Si O O O O Si Si O O O O Hf O O Hf Hf O O Hf O O O Hf O O O O O O O O O Hf O O O Hf Hf O O Hf O Hf O O Hf O Hf O Hf O O O Hf O Hf Hf O O O O O Hf Hf O Hf Hf Hf Hf O O O O O O Hf O O O O Hf O O O B O Y O Y O O B Y Y O O Y O O Y O O O", "tags": "01111011100000101111101111100001011011100010001001100011011011101101010121122121111122211211222211222111122221212111122222112112111111221122222211111111111111111111", "positions_angstrom": [[4.499, 5.243, 8.016], [2.563, 3.056, 9.038], [3.755, 1.71, 12.483], [7.812, 7.049, 13.206], [1.392, 6.555, 16.653], [5.368, 9.921, 7.846], [8.873, 6.088, 10.975], [9.166, 0.404, 10.135], [9.534, 5.026, 13.147], [0.792, 3.009, 8.667], [7.914, 2.068, 6.392], [8.447, 5.785, 8.525], [2.76, 0.124, 5.652], [0.438, 2.083, 5.882], [8.464, 6.985, 9.679], [2.792, 8.955, 5.238], [8.936, 10.337, 15.963], [9.61, 8.202, 9.462], [0.605, 4.949, 13.372], [7.116, 7.766, 10.075], [0.998, 9.871, 10.575], [0.823, 3.657, 5.497], [2.568, 9.611, 10.98], [5.95, 0.926, 9.871], [9.254, 9.051, 11.903], [7.674, 2.608, 10.57], [10.225, 2.232, 13.712], [3.788, 9.513, 8.039], [1.086, 4.467, 7.948], [6.609, 2.054, 5.387], [2.963, 7.455, 6.069], [2.655, 8.337, 11.914], [4.731, 3.863, 5.762], [5.367, 2.142, 12.091], [3.846, 4.146, 9.143], [4.02, 1.155, 5.233], [2.988, 4.464, 11.792], [1.673, 10.436, 16.29], [3.276, 0.332, 11.843], [8.201, 5.135, 7.068], [9.337, 1.757, 5.639], [6.716, 5.608, 6.5], [9.536, 2.052, 12.253], [8.079, 3.522, 7.096], [2.84, 0.066, 7.271], [6.01, 0.874, 8.262], [5.208, 3.426, 9.762], [5.057, 2.26, 5.92], [9.622, 5.495, 6.298], [9.147, 1.932, 10.698], [6.072, 2.387, 10.612], [3.342, 8.028, 7.546], [1.396, 0.926, 5.192], [5.08, 5.308, 6.487], [2.963, 6.987, 16.758], [8.259, 5.643, 12.393], [7.493, 1.018, 7.583], [1.602, 5.262, 12.109], [2.857, 2.859, 11.786], [1.676, 6.366, 6.086], [3.419, 5.112, 10.38], [6.546, 7.144, 14.375], [10.234, 2.818, 9.833], [4.261, 6.503, 5.689], [3.458, 9.562, 9.624], [1.09, 6.128, 14.369], [0.707, 5.04, 6.435], [9.923, 9.457, 10.485], [0.707, 1.94, 7.464], [4.022, 4.874, 12.98], [5.08, 1.998, 7.532], [7.412, 10.182, 13.645], [8.616, 5.213, 22.19], [4.936, 10.554, 20.003], [9.363, 2.538, 15.048], [3.364, 2.626, 23.296], [6.864, 2.627, 23.298], [1.855, 2.86, 19.394], [5.114, 6.575, 23.67], [6.869, 10.514, 15.542], [0.073, 8.402, 18.128], [3.226, 8.334, 17.694], [7.976, 4.738, 19.832], [0.131, 7.086, 19.65], [-0.14, 9.349, 21.914], [8.617, 3.77, 23.72], [3.364, 9.348, 21.911], [9.937, 5.354, 16.013], [6.545, 2.139, 15.611], [3.368, 6.627, 21.712], [5.127, 5.557, 20.141], [5.339, 7.871, 19.13], [6.859, 9.347, 21.912], [8.609, 10.461, 22.197], [6.862, 6.628, 21.712], [8.61, 1.327, 23.67], [1.759, 5.604, 20.019], [8.776, 4.652, 17.416], [5.112, 10.465, 22.2], [6.869, 4.098, 21.904], [1.613, 3.768, 23.713], [1.606, 9.66, 18.336], [5.089, 2.806, 19.93], [3.302, 1.215, 16.044], [6.952, 3.187, 17.748], [-0.135, 6.629, 21.71], [5.117, 5.215, 22.189], [5.113, 1.33, 23.676], [-0.139, 7.872, 23.3], [7.553, 6.264, 17.617], [3.363, 7.873, 23.3], [10.04, 2.978, 17.828], [8.608, 9.016, 23.724], [-0.34, 5.499, 18.574], [0.052, 1.823, 19.571], [3.411, 5.789, 17.807], [6.899, 6.566, 19.506], [-0.137, 2.625, 23.294], [1.612, 6.573, 23.666], [3.367, 4.097, 21.902], [1.613, 1.326, 23.667], [-0.14, 1.378, 21.711], [1.919, 8.164, 19.844], [7.029, 2.939, 19.877], [6.859, 7.872, 23.301], [-0.007, 0.48, 18.163], [0.048, 1.36, 16.309], [1.612, 10.46, 22.195], [5.052, 9.64, 18.183], [3.501, 6.78, 19.614], [1.602, 10.842, 20.09], [8.575, 1.722, 19.897], [3.36, 0.493, 18.082], [10.057, 7.711, 15.434], [3.37, 1.378, 21.713], [1.612, 9.016, 23.723], [3.526, 1.703, 19.703], [5.459, 7.784, 13.3], [6.86, 1.378, 21.714], [-0.135, 4.098, 21.9], [5.11, 9.019, 23.729], [1.616, 5.212, 22.189], [8.613, 6.575, 23.668], [5.115, 3.772, 23.715], [6.929, 9.858, 17.62], [0.29, 6.497, 15.617], [6.248, 5.663, 14.902], [5.807, 3.828, 13.945], [3.817, 1.788, 14.091], [8.595, 8.325, 17.213], [7.045, 8.256, 15.447], [7.068, 4.584, 12.433], [6.029, 2.636, 16.825], [6.905, 8.849, 11.916], [9.607, 9.373, 14.074], [0.351, 0.78, 14.136], [1.795, 2.557, 16.412], [1.493, 4.392, 17.82], [0.888, 3.383, 13.67], [3.728, 7.163, 15.409], [3.329, 6.987, 13.371], [4.89, 10.323, 16.1], [4.684, 2.562, 17.011], [8.593, 7.644, 19.69]]}, "run_times": ["melt and quench of 2 cells with the learned potential PET-MAD, 64 runs (164 atoms): 1,966 to 5,581 s each on 4 vCPUs (AMD EPYC, Intel Xeon).", "r²SCAN relaxation, 127 runs (164 atoms): 121 to 955 s each on 16 vCPUs (AMD EPYC, Intel Xeon).", "HSE06 single point, 4 runs (164 atoms): 541 to 671 s each on 16 vCPUs (AMD EPYC)."]}